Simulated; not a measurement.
{"formula": "Pd3Pt2Ga2", "space_group": "C2/m", "property": "electric field gradients and quadrupole couplings", "method": {"name": "r²SCAN", "program": "our DFT code", "known_error": "These runs use's own PAW data, which differ from the ground state's."}, "notes": ["The gradients are for atoms at rest. Vzz is the tensor's principal value of largest size. A coupling is the size of eQVzz/h, for the isotope's tabulated quadrupole moment Q (Stone, IAEA, INDC(NDS)-0833, 2021). A site's number counts its element's sites in the structure's order.", "Spin–orbit coupling is left out, which can move the gradients at and beside Pt. In our tests it moved some heavy elements' by next to nothing, and Bi's in Bi₂Se₃ by over half.", "We haven't compared a gradient at Pt with measurement, so the known error doesn't cover it."], "caution": "Some of these results are doubtful; see the notes after them.", "values": {"sites": {"Pd1": {"Vzz_1e21_V_per_m2": -5.79, "asymmetry": 0.78, "isotope": "105Pd", "quadrupole_coupling_size_MHz": 92.4, "highest_NQR_line_MHz": 25.3}, "Pd2": {"Vzz_1e21_V_per_m2": -1.68, "asymmetry": 0.27, "isotope": "105Pd", "quadrupole_coupling_size_MHz": 26.8, "highest_NQR_line_MHz": 7.93}, "Pt": {"Vzz_1e21_V_per_m2": 11.3, "asymmetry": 0.14, "Vzz_axis": "at 62° to its shortest bond (to Ga)"}, "Ga": {"Vzz_1e21_V_per_m2": 3.62, "asymmetry": 0.05, "isotope": "69Ga", "quadrupole_coupling_size_MHz": 14.9, "highest_NQR_line_MHz": 7.48}}}, "structure": {"cell": {"a": 8.351, "b": 3.978, "c": 6.495, "beta": 105.17}, "sites": [["Pd", "2a", 0, 0, 0], ["Pd", "4i", 0.1343, 0, 0.4325], ["Pt", "4i", 0.3977, 0, 0.244], ["Ga", "4i", 0.3028, 0, 0.826]], "relaxed_in": "r²SCAN", "starting_structure": "a calculated one from the Alexandria database"}, "ground_state": {"method": "r²SCAN", "program": "our DFT code", "energy_above_hull_meV_per_atom": 47, "magnetic_order": "none"}, "notes_on_the_results": {"notes": ["By Löwdin's projections in our DFT code, Pt's d orbitals hold 9.07 electrons, and dxy + dx²−y² − (dxz + dyz)/2 − dz² is −0.02, with z along the axis of Vzz. These counts move charge from anions to cations, so they compare only between sites with like neighbours, and to about 0.03 electron. A positive imbalance makes Vzz more positive, but uneven p orbitals, which aren't counted, often outweigh it.", "The gradient at Pd1, Pd2 and Pt is what is left of large parts that cancel. In our repeats of gradients over 0.3 × 10²¹ V/m² that passed our other checks, our DFT code's and VASP's sizes differed by over a quarter at 3 of 36 sites of Pd.", "At Pd1, Pd2 and Ga, a coarser mesh of k-points may change the gradient by up to a quarter, or by 0.04 × 10²¹ V/m² where it is small."]}, "run_times": {"this_property": ["Our DFT code, r²SCAN single point with electric field gradients (7 atoms, 3,840 k-points): 73 s on 16 vCPUs (Intel Xeon).", "Our DFT code, r²SCAN single point with electric field gradients on a coarser k-mesh as a check (7 atoms, 1,920 k-points): 62 s on 4 vCPUs (Intel Xeon).", "Our DFT code, r²SCAN single point (7 atoms, 810 k-points): 50 s on 4 vCPUs (AMD EPYC).", "Together these used 27 vCPU-minutes."]}}